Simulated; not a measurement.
{"compound": "W(C6H6)2", "formula": "C12H12W", "g_per_mol": 340.1, "ligands_with_charges_guessed_from_their_bond_lengths": {"C6H6": "c1ccccc1, bound by 6 C in the start"}, "crystal": "This packing is hypothetical. The start is the measured structure of Cr(C6H6)2 (at 100 K, Lyssenko et al., 2006, doi:10.1021/jp057516v; COD 1505734), with its Cr replaced by W. A real crystal of the compound, if there is one, may pack or join in another way, which would probably make it less volatile. As it's used here, it's in Pa-3 and is made of molecules, with 4 C12H12W in a primitive cell.", "method": "Plane-wave PAW DFT in VASP 6.6.1, at 520 eV, without spin–orbit coupling. rev-vdW-DF2 relaxed the crystal, with its cell and in its starting symmetry unless a mode at Γ proved clearly unstable, and the free molecule. r²SCAN-D4, r²SCAN+rVV10 and, in all but the dearest crystals, PBE0-D4 are single points on those structures. The compound is taken to stay this crystal and to evaporate whole: melting, other crystal forms, the loss of a ligand and decomposition weren't calculated, so a value doesn't show that it can be sublimed. Each molecule is in a cube that keeps it over 9 Å from its images, with a dipole correction. The crystal's k-mesh is 2×2×2 for its energies, in a primitive cell of 9.6×9.6×9.6 Å. PBE0's exact exchange is cut off at 7 Å in both phases. No larger or smaller molecule was tried in the vapour. Every method shares rev-vdW-DF2's harmonic vibrations. The crystal has no thermal expansion or disorder, which overstates the entropy of sublimation and the pressure. The gas is ideal, with one conformer and any mirror image. Above its melting point the real pressure is the liquid's, which is lower. The vibrations come from finite differences, of 0.015 Å in the gas and 0.015 Å in the crystal, in a cell of 200 atoms at one k-point, with Phonopy and no dipole–dipole correction. Imaginary modes count as real, and none as under 8 cm⁻¹. By our own approximation, each group that can turn has a weak further spring, so that its entropy tends to a free rotor's and doesn't grow without limit.", "known_errors": ["In a check against measurements, rev-vdW-DF2 met our marks for enthalpies and temperatures, but missed our mark for changes between like compounds. They're mostly halides, carbonyls, cyclopentadienyls and β-diketonates, with no amide or alkoxide. Some vibrations, single points and gases' shapes were redone after its first scores.", "On 69 measured crystals the enthalpy's mean error was 13% in rev-vdW-DF2, 13% in r²SCAN-D4, 19% in r²SCAN+rVV10 and 11% in PBE0-D4, with biases of +8%, +3%, +17% and +3%. Part of that is the measurements', as two of one compound differ by 13% on average, in the 39 that have several. In rev-vdW-DF2 the change between 92 like pairs was off by 14 kJ/mol (81% of its mean size), with the right sign in 40 of the 53 changes of 10 kJ/mol or more.", "On 29, the kelvins at which a measured pressure is reached were off by 8%, 12%, 8% and 12%, in that order of methods, and the pressures by a mean 1.0, 1.6, 1.0 and 1.7 powers of ten. For the 16 metal-organics, hypothetical packings included, log10 of the calculated pressure over the measured one averaged +1.2, +1.9, +0.1 and +2.4, and 9 M(acac)3's entropies of sublimation were 12 to 20% too high, which r²SCAN+rVV10's high enthalpies offset.", "Hypothetical packings were off by 24% in 25 enthalpies and 15% in 6 temperatures, in rev-vdW-DF2. The worst temperature, ZrBr4's, was off by -44%.", "A second DFT program, our DFT code, repeated 44 early crystals' static energies on the same structures. It differed by a mean 1.5% in r²SCAN+rVV10, but was always lower in rev-vdW-DF2: by 4 to 7% for compounds with carbon, and by up to 18% for halides.", "In small crystals, 680 eV (six tested) or finer grids (five) moved the static energies by 0.6% at most. Another 3 Å on the least vacuum and the mesh's least repeat (eleven) moved them by up to 0.3%, or 2% in SbI3. A larger cell for the vibrations moved six crystals' entropies by up to 1.6%, and their lowest optical modes by up to 7%, but in 39 whose first cell had forces of over 0.04 eV/Å it moved the entropy by up to 6%, and in 17 of those a low mode by 10 to 58%. ", "For a random 30 early molecules of over 35 atoms, a longer search of the gas's shapes, from another seed, gained at most 0.6 kJ/mol (0.3% of the static energy). "], "spin": {"net_unpaired_electrons": "0", "about": "The lowest that was found in r²SCAN, for the molecule relaxed in each of its lower spins. It's held in both phases, with the crystal's molecules parallel.", "others_in_kJ_per_mol_above_it": {"2": 129}}, "sublimation": [{"change": "W(C6H6)2, crystal → W(C6H6)2, gas", "static_energy_kJ_per_mol": {"rev-vdW-DF2": 101.2, "r²SCAN-D4": 92.9, "r²SCAN+rVV10": 108.1, "PBE0-D4": 89.8, "range": "18.3 kJ/mol, 19% of their mean size"}, "enthalpy_at_298_K_kJ_per_mol": {"rev-vdW-DF2": 96.3, "r²SCAN-D4": 87.9, "r²SCAN+rVV10": 103.2, "PBE0-D4": 84.8, "range": "18.4 kJ/mol, 20% of their mean size"}, "entropy_at_298_K_and_1_bar_J_per_mol_K": 176, "zero_point_change_kJ_per_mol": -2.0}], "vapour_pressure_over_the_crystal": {"°C": [25, 100, 150, 200], "log10_Pa": {"r²SCAN-D4": [-1.2, 1.9, 3.3, 4.4], "r²SCAN+rVV10": [-3.9, -0.3, 1.4], "PBE0-D4": [2.3, 3.7, 4.7]}, "K_at_which_it_is_133_Pa_(1_Torr)": {"rev-vdW-DF2": 419, "r²SCAN-D4": 382, "r²SCAN+rVV10": 449, "PBE0-D4": 368, "range": "81 K, 20% of their mean size"}}, "parts_of_the_first_static_energy_kJ_per_mol": {"parting_the_rigid_molecules_in_rev-vdW-DF2": 102.4, "their_relaxing_in_the_gas_in_rev-vdW-DF2": -1.2, "the_D4_term_of_r²SCAN-D4": 59.7, "the_D4_term_of_PBE0-D4": 102.5}, "in_rev-vdW-DF2": {"mean_bonds_Å": {"relaxed_crystal": {"W–C": 2.283}, "gas": {"W–C": 2.279}}, "crystal": {"density_g_per_cm3": 2.55, "short_contacts_between_molecules_Å": {"C···H": 2.79, "H···H": 2.3, "C···C": 3.75}, "lowest_optical_modes_at_Γ_cm-1": "35 36 36 47 47 47 49 49 49 56 56 56", "space_group": "Pa-3", "hall_symbol": "-P 2ac 2ab 3", "cell_Å_and_degrees": [9.604, 9.604, 9.604, 90.0, 90.0, 90.0], "fractional_sites": "W 0.0000 0.0000 0.0000; C 0.7721 0.9453 0.9610; C 0.8402 0.8244 0.0138; H 0.6826 0.9893 0.0159; H 0.8021 0.7723 0.1076"}, "gas": {"W(C6H6)2": {"search": "The learned potential OrbMol-v2 relaxed 16 shaken starts, with any groups turned, and no other isomer tried. DFT relaxed the shape that it has in the crystal's start, and the potential's lowest. The first ended lower, by 2.6 kJ/mol. One ring was then turned halfway to its next atom and it was relaxed again, which gained under 0.3 kJ/mol, if anything.", "ligand_atoms_at_bonding_distance": "W has 12 C", "dipole_D": 0.0, "symmetry_within_0.3_Å": {"symmetry_number": 12}, "lowest_modes_cm-1": "35 105 105 276 276 286 337 358 358 383 383 447", "structure_Å": "W 0.000 0.000 0.000; C -1.711 0.526 -1.411; C -1.411 1.677 -0.625; C -2.022 -0.710 -0.775; C -1.424 1.591 0.797; C -2.035 -0.796 0.648; C -1.736 0.355 1.434; C 2.035 0.796 -0.648; C 2.022 0.710 0.775; C 1.736 -0.355 -1.434; C 1.711 -0.526 1.411; C 1.424 -1.591 -0.797; C 1.411 -1.677 0.625; H -1.683 0.587 -2.502; H -1.155 2.620 -1.113; H -2.234 -1.597 -1.377; H -1.177 2.468 1.400; H -2.256 -1.748 1.136; H -1.728 0.284 2.524; H 2.256 1.748 -1.136; H 2.234 1.597 1.377; H 1.728 -0.284 -2.524; H 1.683 -0.587 2.502; H 1.177 -2.468 -1.400; H 1.155 -2.620 1.113"}}}, "doubts": ["Some of these results are doubtful; see the notes after them."], "notes_on_the_results": {"doubts": ["The crystal wasn't fully relaxed, and has a force of 0.02 eV/Å."]}, "run_times": ["r²SCAN single point on a molecule, to choose its spin, in VASP, 4 runs (25 atoms): 50 to 170 s each on 16 vCPUs (AMD EPYC, Intel Xeon).", "rev-vdW-DF2 relaxation of a molecule in VASP, 4 runs (25 atoms): 170 to 3,546 s each on 16 vCPUs (AMD EPYC, Intel Xeon).", "rev-vdW-DF2 relaxation of a crystal and its cell in VASP (100 atoms): 264 s on 16 vCPUs (AMD EPYC).", "rev-vdW-DF2 force constants of a crystal by finite differences in VASP (200 atoms): 2,881 s on 16 vCPUs (AMD EPYC).", "phonons and free energies from the force constants, in Phonopy (100 atoms): 4 s on 4 vCPUs (Intel Xeon).", "single points on a crystal, up to r²SCAN+rVV10, in VASP (100 atoms): 211 s on 16 vCPUs (Intel Xeon).", "single points on a crystal, up to PBE0, in VASP (100 atoms): 908 s on 16 vCPUs (AMD EPYC).", "rev-vdW-DF2 single point on a molecule in its crystal's shape, in VASP (25 atoms): 80 s on 16 vCPUs (Intel Xeon).", "a search of a molecule's shapes, with the learned potential OrbMol-v2 (25 atoms): 44 s on 8 vCPUs (AMD EPYC).", "rev-vdW-DF2 force constants of a molecule by finite differences in VASP (25 atoms): 591 s on 16 vCPUs (AMD EPYC).", "single points on a molecule, up to r²SCAN+rVV10, in VASP (25 atoms): 297 s on 16 vCPUs (AMD EPYC).", "single points on a molecule, up to PBE0, in VASP (25 atoms): 109 s on 16 vCPUs (AMD EPYC)."]}